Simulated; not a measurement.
{"subject": "a clean grain boundary", "material": "Hf (hcp)", "boundary": "(11-24)[1-100] symmetric tilt boundary", "method": "Plane-wave PAW DFT in our DFT code, at 0 K, without vibrations or spin–orbit coupling. The cell is a periodic bicrystal of 56 atoms, with two equivalent boundaries about 14 Å apart. r²SCAN relaxed its atoms (to 0.01 eV/Å, from a shaken start in place of the program's test for saddles) and its third vector, with the other two held at r²SCAN's bulk lattice. The boundary's energy is the bicrystal's excess over the perfect crystal, on the same k-points in the plane. The work of separation is the energy to part one boundary into two faces in the same repeat, so it has no plastic work and no larger reconstruction. The faces are as the cut leaves them, and may keep part of the boundary. r²SCAN relaxed the faces on a coarser mesh, and their energy is on the bicrystal's. The values in PBEsol and RPBE are single points on r²SCAN's structures, scaled evenly to each method's own bulk volume. The bicrystal's mesh has 80 k-points, a Gaussian smearing of 0.15 eV is extrapolated to none, and the smooth cutoff's middle is 450 eV in r²SCAN, 450 eV in PBEsol and 450 eV in RPBE. The search for lower electronic states was on for these energies.", "search": "Potentials only proposed the structures. 7,705 trials, many with annealing, varied the grains' slide and the boundary's number of atoms, in repeats of up to 2 coincidence cells. Most ran on the learned potential NEP89, and the learned potential PET-MAD ranked the best. The first two searches, which were independent, did not end on the same energy. r²SCAN relaxed 6 candidates, and this is the lowest that ended soundly, or the simplest within 0.003 J/m² plus 0.7% of it. The cut is the weakest that the potential found among 36 flat and wavy ones, with the two weakest compared in r²SCAN.", "lab_check": "This sort missed its lab check, of clean boundaries in metals. The median of three of our higher-energy boundaries stood for a polycrystal. The energies were measured hot, and ours are at 0 K. Works of separation are unchecked.", "our_tests": "These are of samples from all our crystals. Of 62 boundaries searched again, about three times as long and from other seeds, 4 fell by 3 to 5% in energy and no other by over 1%. In 30, grains 1.7 times as thick changed the energy by 1.3% on average (at most 6.5%), and the excess volume by 0.03 Å (10% of its mean). Relaxing 13 again, with no symmetry and the program's own tolerances and test for saddles, left 12 within 0.5%, while one grain of the other transformed. On six, VASP's r²SCAN was within 3% of our DFT code's in the work of separation, and in the energy within 4%, or 0.003 J/m² for a twin of 0.02.", "doubts": ["Some of these results are doubtful; see the notes after them."], "geometry": {"relation": "The upper grain is the lower one turned by 180° about the boundary's normal.", "disorientation_deg": 77, "lower_grain's_directions": {"x": "[1-100]", "y": "[22-4-3]"}, "r²SCAN_lattice_constants_A": [3.198, 3.198, 5.047], "in_series": ["symmetric tilt about [1-100], at 77° (the tilt angle, which is 0° on (0001))", "twins by 180° about the boundary's normal"]}, "boundary_energy_J_m2": {"r²SCAN": 0.622, "PBEsol": 0.63, "RPBE": 0.626}, "work_of_separation_J_m2": {"r²SCAN": 3.84, "PBEsol": 3.82, "RPBE": 3.19}, "agreement": "The methods agree on the sign of the boundary's energy, and span 1% of r²SCAN's value. The methods agree on the sign of the work of separation, and span 17% of r²SCAN's value.", "r²SCAN_plain_faces": {"about": "r²SCAN relaxed the perfect crystal's slab, 14 Å thick or more and in its smallest repeat, at the flat cut on this plane that the potential found weakest. Where the grains' planes differ, it's the mean of their two slabs. The work to those faces is the work of that cleaving less the boundary's energy.", "work_of_cleaving_the_perfect_crystal_J_m2": 4.4, "work_of_separation_to_those_faces_J_m2": 3.78}, "r²SCAN_form": {"about": "A bond joins atoms within 3.84 Å. An atom is disturbed if its nearest shells, of twelve or more atoms, lie, as a root mean square, over a tenth of the shortest bond from their places in either grain. A hole's radius is the distance from its middle to the nearest nucleus. Counts are for one boundary.", "excess_volume_A3_per_A2": 0.14, "repeat_in_coincidence_cells": 1, "repeat's_area_A2": 45.1, "the_boundary's_plane_is": "a glide plane", "disturbed_atoms_per_nm2": 48.7, "net_bonds_missing_per_nm2": 8.9, "bonds_cut_in_separation_per_nm2": 39.9, "shortest_distances_A": {"bicrystal": {"Hf–Hf": 2.99}, "bulk": {"Hf–Hf": 3.13}}, "roomiest_hole's_radius_A": {"bicrystal": 2.23, "bulk": 2.24}}, "r²SCAN_sites": {"about": "The 6 most disturbed of the boundary's unlike sites, and then the bulk's.", "columns": ["element", "height_over_the_boundary_A", "in_each_repeat", "bonds", "shortest_bond_A", "mean_bond_A", "voronoi_volume_A3"], "rows": [["Hf", 0.0, 2, 10, 3.01, 3.07, 22.2], ["Hf", 1.4, 4, 10, 2.99, 3.09, 22.1], ["Hf", 1.62, 4, 13, 3.0, 3.3, 24.0], ["Hf", 3.08, 4, 12, 3.02, 3.18, 22.2], ["Hf", 4.2, 4, 12, 2.99, 3.19, 22.1], ["Hf", 4.82, 4, 12, 3.03, 3.2, 23.1], ["Hf", "bulk", null, 12, 3.13, 3.16, 22.4]]}, "r²SCAN_other_forms": [{"repeat_in_coincidence_cells": 1, "boundary_energy_J_m2": 0.716, "excess_volume_A3_per_A2": 0.19}], "r²SCAN_structure": {"about": "The relaxed bicrystal, in Cartesian Å. One boundary lies at z = 14.00, and the other at about 0.", "cell": [[5.54, 0.0, 0.0], [0.0, 8.148, 0.0], [0.0, 0.0, 28.005]], "atoms": ["Hf 2.77 3.08 0.00", "Hf 0.00 7.16 0.00", "Hf 2.24 0.45 1.40", "Hf 0.53 4.52 1.40", "Hf 3.31 5.68 1.62", "Hf 5.00 1.61 1.62", "Hf 0.21 7.10 3.08", "Hf 2.56 3.02 3.08", "Hf 5.01 4.37 4.20", "Hf 3.30 0.30 4.20", "Hf 0.46 1.50 4.82", "Hf 2.31 5.57 4.82", "Hf 3.16 2.82 6.11", "Hf 5.15 6.89 6.11", "Hf 0.55 4.07 7.00", "Hf 2.22 0.00 7.00", "Hf 3.16 5.33 7.89", "Hf 5.15 1.25 7.89", "Hf 2.31 2.57 9.19", "Hf 0.46 6.65 9.19", "Hf 5.01 3.77 9.80", "Hf 3.30 7.85 9.80", "Hf 2.56 5.13 10.93", "Hf 0.21 1.05 10.93", "Hf 3.31 2.46 12.38", "Hf 5.00 6.54 12.38", "Hf 2.24 7.70 12.60", "Hf 0.53 3.62 12.60", "Hf 2.77 5.06 14.00", "Hf 0.00 0.99 14.00", "Hf 3.30 7.70 15.40", "Hf 5.01 3.62 15.40", "Hf 2.23 2.46 15.62", "Hf 0.54 6.54 15.62", "Hf 5.33 1.05 17.08", "Hf 2.98 5.13 17.08", "Hf 0.53 3.77 18.20", "Hf 2.24 7.85 18.20", "Hf 5.08 6.65 18.82", "Hf 3.23 2.57 18.82", "Hf 2.38 5.33 20.12", "Hf 0.39 1.25 20.12", "Hf 4.99 4.07 21.00", "Hf 3.32 0.00 21.00", "Hf 2.38 2.82 21.89", "Hf 0.39 6.89 21.89", "Hf 3.23 5.57 23.19", "Hf 5.08 1.50 23.19", "Hf 0.53 4.37 23.81", "Hf 2.24 0.30 23.81", "Hf 2.98 3.02 24.93", "Hf 5.33 7.10 24.93", "Hf 2.23 5.68 26.39", "Hf 0.54 1.61 26.39", "Hf 3.30 0.45 26.60", "Hf 5.01 4.52 26.60"]}, "notes_on_the_results": {"doubts": ["A lower candidate was set aside, since its grains had distorted to their middles or its relaxation hadn't ended.", "With all its atoms free, the cleaved cell's thin grains or its second boundary changed, and r²SCAN's work of separation was 3.57 J/m². So the half of it around that boundary was held, which can leave the work a few per cent high.", "On the final mesh the cleaved cell has a force of 0.5 eV/Å left, counting its held atoms.", "The grains are distorted even in their middles (an atom's neighbours lie up to 0.23 Å from their places), so the two boundaries interact. ", "Its other forms may differ from it only in their grains' thickness.", "78% of the cell's atoms fit neither grain, so this is a wide layer, perhaps of another phase, whose energy needn't be a sharp boundary's and may depend on the cell.", "In r²SCAN the cleaved cell is spin-polarised."]}, "run_times": ["search for the boundary's low forms, on the learned potential NEP89 (in LAMMPS) and the learned potential PET-MAD, 4 runs: 361 to 1,058 s each on 16 vCPUs (AMD EPYC).", "r²SCAN relaxation of the bulk, in our DFT code (2 atoms): 24 s on 16 vCPUs (AMD EPYC).", "r²SCAN relaxation of one form of the boundary, with single points of it and of the perfect crystal, in our DFT code, 6 runs (52 to 60 atoms): 349 to 748 s each on 16 vCPUs (AMD EPYC, AMD EPYC 9755, Intel Xeon, Intel Xeon 6975P-C).", "r²SCAN single points of the bicrystal and the perfect crystal, in our DFT code (56 atoms): 901 s on 16 vCPUs (AMD EPYC).", "search for the weakest cut, on the learned potential PET-MAD, 2 runs (56 atoms): 41 to 62 s each on 16 vCPUs (AMD EPYC, Intel Xeon).", "r²SCAN relaxation and single point of the cleaved cell, in our DFT code, 4 runs (56 atoms): 5,864 to 13,553 s each on 16 vCPUs (AMD EPYC, Intel Xeon).", "PBEsol relaxation of the bulk, in our DFT code (2 atoms): 19 s on 16 vCPUs (AMD EPYC).", "PBEsol single points of the bicrystal and the perfect crystal, in our DFT code (56 atoms): 21 s on one H100.", "PBEsol single point of the cleaved cell, in our DFT code (56 atoms): 26 s on one H100.", "RPBE relaxation of the bulk, in our DFT code (2 atoms): 31 s on 16 vCPUs (Intel Xeon).", "RPBE single points of the bicrystal and the perfect crystal, in our DFT code (56 atoms): 20 s on one H100.", "RPBE single point of the cleaved cell, in our DFT code (56 atoms): 35 s on one H100.", "r²SCAN single points of the bicrystal and the perfect crystal, in our DFT code (52 atoms): 49 s on one H100.", "search for the perfect crystal's weakest flat cut, on the learned potential PET-MAD (30 atoms): 19 s on 8 vCPUs (AMD EPYC).", "r²SCAN relaxation and single point of the cleaved cell, in our DFT code (30 atoms): 60 s on one H100."]}